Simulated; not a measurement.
{"formula": "Ba5Ge2Te2", "space_group": "Cmce", "property": "band gap under pressure", "method": {"name": "r²SCAN+rVV10, from cells of slightly less and more volume with the shape and atoms relaxed, at 0 K", "program": "dft", "known_error": "In our tests of r²SCAN on nine mostly stiff crystals without moments, the gap's dE/d ln V was on average 1.0 eV from the measured one and its dE/dP 7 meV per GPa, though a soft crystal's error per GPa can be many times that."}, "notes": ["The slopes leave out spin–orbit coupling, which can change them.", "The remaining notes are on the crystal's structure and ground state.", "Without spin–orbit coupling, a narrow gap in r²SCAN+rVV10 of a compound of Sb, Te, Hg or Tl can be too wide as well as too narrow."], "structure": {"cell": {"a": 17.398, "b": 8.875, "c": 8.884}, "sites": [["Ba", "4a", 0, 0, 0], ["Ba", "16g", 0.1322, 0.1714, 0.3307], ["Ge", "8f", 0, 0.1088, 0.6081], ["Te", "8d", 0.2042, 0, 0]], "relaxed_in": "r²SCAN+rVV10", "starting_structure": "a guess, made by putting other elements into another crystal's structure, and relaxing or resizing it with learned potentials"}, "values": {"gap_slope_with_pressure_meV_per_GPa": -32.8, "gap_slope_with_log_volume_eV": 1.05, "least_direct_gap_slope_with_log_volume_eV": 1.07, "hydrostatic_bulk_modulus_GPa": 32.0}, "ground_state": {"method": "r²SCAN+rVV10", "program": "dft", "energy_above_hull_meV_per_atom": 0, "band_gap_eV": 0.53, "band_gap_with_spin_orbit_eV": 0.53, "magnetic_order": "none"}, "notes_on_the_results": {"notes": ["With 2% less and more volume (steps of 0.02 in ln V), and the shape and atoms relaxed, the pressure changes by +0.67 and −0.61 GPa, which is a bulk modulus of 32.0 GPa. Each 1% of volume changes a by 0.34%, b by 0.32% and c by 0.33%.", "The r²SCAN+rVV10 gap changes by −22 meV when squeezed and by +20 meV when stretched, so dE/d ln V is 1.05 eV and dE/dP is −32.8 meV per GPa.", "The least direct gap changes by −22 meV when squeezed and by +20 meV when stretched, so its dE/d ln V is 1.07 eV and its dE/dP is −33.3 meV per GPa."]}, "run_times": {"this_property": ["r²SCAN+rVV10 relaxation in a fixed cell, 6 runs (18 atoms, 72 k-points): from 8 s to 21 s (both of those: 1 step) on 16 vCPUs, summing to 84 s.", "r²SCAN+rVV10 single point with band energies, 3 runs (18 atoms, 36 k-points, bands at 27 k-points): 9 to 17 s each on 16 vCPUs, summing to 37 s.", "Together these used 32 vCPU-minutes."]}}